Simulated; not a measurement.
{"material": "amorphous SiO₂/largely crystalline HfO₂ with an oxide layer of 50% Be and 50% V", "family": "dipole layers between amorphous silica and largely crystalline hafnia", "design": {"dopant": "V", "codopant": "Be", "share": 50}, "added_cations_1e14_per_cm2": {"Be": 3.63, "V": 3.63}, "method": "Learned potentials made this structure. NEP89 quenched the two films, and PET-MAD relaxed them, and then, with every mass set to 25 u, melted the middle of the stack at 5000 K, held it at 3200 K for 4.5 ps, cooled it to 1400 K in 9 ps and then to 100 K, and relaxed it. r²SCAN at 500 eV (PAW, Γ point, dipole correction) then relaxed it for up to 12 steps, towards 0.12 eV/Å. Atoms tagged 0 stayed where the potentials put them, and those tagged 2 moved as one body. The undoped stacks' and crystalline oxides' values were calculated beforehand in the DFT code, with the same PAW files. A threshold shift is the vacuum step of a blank, which is the same stack with a layer of HfO₂, less this stack's.", "check_against_measurements": "This method missed its check: for six elements, differences between mean shifts were 0.32 V off, where 0.25 was allowed and predicting no change gives 0.44. That supports a large change's direction, and not its size. The other quantities are unchecked. No measured shift was compared for Be. No measured shift was compared for V.", "limits": "There is no silicon channel, gate metal or fixed charge, and the layer was put at the interface by hand. The potentials have no explicit long-range electrostatics. PET-MAD's energies favour large dipoles more than r²SCAN's do, so it probably exaggerates differences between layers. The slab's free faces can set its gap. The melt's height is fixed by an assumed volume for each oxide, which the added thickness mostly repeats.", "note": "This is one small glass. Its step scatters from glass to glass by 0.6 to 1.2 V, depending on the layer, so only the mean of many is a prediction. A state's shares are as the DFT code divides it among the atoms, and another division would give other shares.", "zero_of_the_shifts": "The blank only adds HfO₂ to HfO₂, which should shift nothing, yet its vacuum step lies 0.26 ± 0.05 V from that of the stack with no layer, for an unknown cause. So the zero of these shifts is unsure by about that much, and those from the blank were mostly more negative than the measured ones.", "threshold_shift_of_all_cells_V": {"mean": 0.004, "standard_error": 0.084, "cells": 123, "mean_from_the_stack_with_no_layer": 0.261}, "r2SCAN": {"vacuum_step_hafnia_less_silica_eV": 0.138, "slab_gap_eV": 1.943, "highest_filled_state_shares": {"O": 0.96, "Si": 0.0, "Hf": 0.04, "V": 0.0, "Be": 0.0}, "lowest_empty_state_shares": {"O": 0.25, "Si": 0.01, "Hf": 0.03, "V": 0.71, "Be": 0.0}, "threshold_shift_V": -0.872, "largest_force_left_eV_per_angstrom": 0.998, "dopants": {"Be": {"effective_coordination_number": 2.91, "oxygen_bond_angstrom": 1.564, "share_of_its_oxygens_on_Si": 0.27, "share_of_its_oxygens_on_Hf": 0.45}, "V": {"effective_coordination_number": 3.87, "oxygen_bond_angstrom": 1.725, "share_of_its_oxygens_on_Si": 0.06, "share_of_its_oxygens_on_Hf": 0.69}}, "Si_O_Si_bridges": 42, "oxygens_on_one_Si": 11, "O_O_bonds": 0}, "structure_from_the_learned_potentials": {"cell_angstrom": [10.5, 10.5, 29.0], "elements": "O O Si O O O O O O O Si O O O Si Si O O Si Si O O Si Si O O Si O Si Si O Si Si Si Si Si O Si Si O Si O Si O O O O O Si O O O O O O Si O O O O O O O Si O O Si O O O O O O Hf Hf Hf O O O Hf O O O O O Hf O O O Hf Hf Hf O O O Hf O O O O O Hf O O O O O O O Hf O O O O Hf O Hf O O Hf Hf O O O Hf O O O O O Hf O Hf Hf Hf Hf O Hf O O O Hf O Hf V Be O O V O O Be O O O O Be V O O V O Be O O O", "tags": "1010001011010010111101101000001110001111111110101111000010000010000101112211222121112211111212222121121221212212111112122111222222211112111222211111111111111111111111", "positions_angstrom": [[8.212, 9.053, 10.074], [10.096, 2.97, 6.174], [0.707, 9.08, 11.044], [10.276, 7.886, 8.297], [8.275, 9.634, 7.654], [0.673, 5.413, 7.415], [7.805, 6.498, 10.675], [6.567, 9.819, 5.509], [1.182, 6.079, 9.753], [8.166, 0.493, 11.996], [7.968, 6.648, 6.523], [4.584, 5.62, 13.468], [10.433, 0.871, 7.718], [6.603, 4.826, 8.515], [5.536, 4.646, 12.592], [10.237, 1.318, 6.164], [0.257, 2.675, 17.753], [0.166, 5.345, 18.162], [7.543, 0.332, 10.503], [2.064, 5.215, 10.816], [8.426, 7.992, 5.667], [3.61, 1.313, 10.989], [5.152, 1.922, 13.75], [3.906, 7.888, 8.073], [3.181, 6.276, 11.29], [9.047, 0.356, 5.539], [1.273, 0.52, 8.549], [5.052, 3.951, 6.693], [8.095, 9.594, 6.041], [8.754, 8.41, 8.605], [7.945, 3.882, 10.517], [3.567, 7.841, 11.167], [3.202, 2.374, 9.889], [2.573, 0.771, 6.009], [4.541, 2.48, 7.144], [5.128, 10.182, 6.174], [2.15, 8.617, 11.421], [8.975, 9.991, 12.958], [8.542, 7.785, 11.249], [6.652, 2.075, 14.354], [6.979, 5.105, 10.106], [4.541, 8.332, 12.341], [0.313, 3.263, 12.281], [2.847, 3.909, 10.299], [1.02, 4.694, 11.962], [2.347, 10.496, 7.445], [3.98, 9.87, 16.212], [4.578, 6.407, 7.924], [9.03, 2.876, 9.865], [10.224, 2.611, 10.905], [5.656, 5.094, 11.017], [8.274, 1.431, 9.582], [7.896, 7.128, 8.092], [5.435, 1.147, 6.856], [3.135, 2.264, 6.348], [9.962, 4.317, 7.136], [6.002, 0.183, 10.479], [4.354, 2.448, 8.75], [2.32, 7.533, 7.834], [6.473, 6.124, 6.166], [8.878, 5.3, 6.413], [1.109, 0.936, 5.328], [4.07, 8.271, 9.658], [0.96, 6.769, 8.309], [9.624, 3.639, 8.583], [4.681, 8.892, 7.059], [5.628, 5.337, 7.316], [1.818, 1.864, 9.194], [3.78, 10.468, 5.25], [10.146, 7.817, 11.026], [5.014, 0.439, 13.042], [0.758, 9.971, 9.704], [5.785, 5.722, 21.74], [7.04, 2.22, 23.321], [1.046, 0.554, 13.941], [3.875, 2.383, 19.401], [8.508, 5.724, 21.926], [5.786, 2.221, 21.739], [5.748, 0.471, 23.696], [2.363, 6.652, 16.883], [5.746, 7.477, 23.695], [1.247, 0.337, 18.943], [8.884, 7.079, 17.533], [2.423, 4.757, 16.238], [0.493, 3.973, 23.687], [9.624, 7.472, 22.214], [1.986, 3.199, 19.679], [9.65, 7.483, 19.976], [4.34, 4.163, 20.22], [2.281, 10.336, 17.209], [4.3, 9.152, 14.182], [7.042, 9.219, 23.321], [6.158, 9.214, 15.3], [3.26, 2.223, 21.935], [5.788, 9.217, 21.738], [9.622, 3.972, 22.213], [0.494, 0.472, 23.688], [4.758, 7.553, 20.026], [8.51, 9.221, 21.927], [0.88, 0.679, 15.91], [8.319, 3.806, 18.092], [4.372, 7.475, 22.225], [7.034, 4.711, 13.209], [8.189, 7.47, 23.744], [2.934, 3.972, 23.747], [5.892, 9.402, 18.144], [5.746, 3.975, 23.696], [3.142, 1.698, 17.615], [8.187, 3.972, 23.74], [1.785, 9.221, 23.321], [9.877, 4.044, 20.139], [0.492, 7.472, 23.688], [6.397, 6.707, 15.145], [9.546, 0.438, 20.068], [4.947, 5.701, 19.03], [1.272, 8.55, 17.584], [0.239, 1.974, 19.637], [0.536, 5.716, 21.731], [5.277, 4.357, 15.576], [1.786, 5.72, 23.32], [7.041, 5.722, 23.321], [2.475, 9.828, 13.937], [4.474, 6.32, 17.136], [5.002, 3.11, 12.626], [9.623, 0.473, 22.215], [3.258, 9.225, 21.935], [2.934, 0.473, 23.75], [3.258, 5.724, 21.934], [0.533, 2.22, 21.733], [8.189, 0.471, 23.742], [4.374, 0.473, 22.226], [9.384, 10.151, 17.341], [8.003, 3.513, 14.402], [10.233, 9.325, 18.844], [3.709, 3.282, 16.36], [4.374, 3.975, 22.224], [0.59, 6.813, 15.704], [1.299, 5.078, 19.786], [3.954, 2.025, 14.829], [0.535, 9.218, 21.733], [8.506, 2.221, 21.927], [1.787, 2.222, 23.319], [2.932, 7.472, 23.748], [8.799, 5.793, 19.213], [9.515, 3.552, 17.024], [7.137, 8.059, 15.191], [8.25, 8.535, 12.648], [3.418, 9.262, 18.688], [4.844, 9.274, 19.471], [4.549, 0.541, 20.066], [0.045, 9.959, 12.302], [4.836, 0.571, 11.438], [9.555, 3.369, 13.277], [9.004, 2.25, 15.959], [1.337, 2.211, 12.956], [3.571, 7.354, 15.14], [9.68, 0.572, 16.129], [4.907, 6.009, 15.22], [4.791, 3.573, 18.015], [6.882, 5.833, 19.029], [9.455, 6.662, 15.998], [9.431, 0.062, 14.379], [5.433, 9.55, 16.64], [2.667, 6.144, 18.871], [8.659, 7.782, 15.03], [9.031, 4.881, 15.7]]}, "structure_after_r2SCAN": {"cell_angstrom": [10.5, 10.5, 29.0], "elements": "O O Si O O O O O O O Si O O O Si Si O O Si Si O O Si Si O O Si O Si Si O Si Si Si Si Si O Si Si O Si O Si O O O O O Si O O O O O O Si O O O O O O O Si O O Si O O O O O O Hf Hf Hf O O O Hf O O O O O Hf O O O Hf Hf Hf O O O Hf O O O O O Hf O O O O O O O Hf O O O O Hf O Hf O O Hf Hf O O O Hf O O O O O Hf O Hf Hf Hf Hf O Hf O O O Hf O Hf V Be O O V O O Be O O O O Be V O O V O Be O O O", "tags": "1010001011010010111101101000001110001111111110101111000010000010000101112211222121112211111212222121121221212212111112122111222222211112111222211111111111111111111111", "positions_angstrom": [[8.283, 9.064, 10.085], [10.096, 2.97, 6.174], [0.799, 9.087, 11.034], [10.276, 7.886, 8.297], [8.275, 9.634, 7.654], [0.673, 5.413, 7.415], [7.924, 6.53, 10.644], [6.567, 9.819, 5.509], [1.232, 6.078, 9.749], [8.276, 0.527, 12.011], [7.968, 6.648, 6.523], [4.772, 5.554, 13.667], [10.433, 0.871, 7.718], [6.603, 4.826, 8.515], [5.678, 4.731, 12.604], [10.237, 1.318, 6.164], [0.832, 3.208, 17.613], [1.272, 6.109, 18.319], [7.641, 0.363, 10.538], [2.105, 5.239, 10.846], [8.426, 7.992, 5.667], [3.661, 1.33, 10.996], [5.386, 2.042, 13.708], [3.906, 7.888, 8.073], [3.226, 6.303, 11.33], [9.047, 0.356, 5.539], [1.273, 0.52, 8.549], [5.052, 3.951, 6.693], [8.095, 9.594, 6.041], [8.754, 8.41, 8.605], [7.921, 3.89, 10.496], [3.636, 7.867, 11.175], [3.212, 2.384, 9.903], [2.573, 0.771, 6.009], [4.541, 2.48, 7.144], [5.128, 10.182, 6.174], [2.24, 8.656, 11.448], [9.144, 10.056, 12.954], [8.652, 7.806, 11.262], [6.915, 2.139, 14.28], [7.015, 5.155, 10.102], [4.661, 8.391, 12.298], [0.35, 3.336, 12.362], [2.87, 3.918, 10.324], [1.089, 4.751, 12.019], [2.347, 10.496, 7.445], [4.499, 10.224, 16.096], [4.578, 6.407, 7.924], [9.061, 2.918, 9.901], [10.234, 2.728, 10.969], [5.721, 5.262, 11.046], [8.369, 1.448, 9.604], [7.896, 7.128, 8.092], [5.435, 1.147, 6.856], [3.135, 2.264, 6.348], [9.962, 4.317, 7.136], [6.099, 0.224, 10.496], [4.354, 2.448, 8.75], [2.32, 7.533, 7.834], [6.473, 6.124, 6.166], [8.878, 5.3, 6.413], [1.109, 0.936, 5.328], [4.104, 8.274, 9.649], [0.96, 6.769, 8.309], [9.624, 3.639, 8.583], [4.681, 8.892, 7.059], [5.628, 5.337, 7.316], [1.821, 1.855, 9.22], [3.78, 10.468, 5.25], [10.249, 7.821, 11.042], [5.162, 0.567, 13.026], [0.832, 9.922, 9.665], [6.589, 6.258, 21.731], [7.844, 2.756, 23.312], [1.188, 0.604, 14.014], [4.699, 2.849, 19.412], [9.312, 6.26, 21.918], [6.59, 2.757, 21.73], [6.552, 1.008, 23.687], [2.798, 7.022, 17.063], [6.55, 8.013, 23.687], [1.94, 0.892, 18.875], [9.526, 7.151, 17.476], [3.425, 5.194, 16.355], [1.297, 4.509, 23.679], [10.428, 8.009, 22.206], [2.782, 3.676, 19.582], [10.404, 8.001, 19.992], [5.001, 4.715, 20.198], [2.887, 10.77, 17.15], [4.576, 9.282, 14.173], [7.846, 9.755, 23.312], [6.61, 9.432, 15.129], [4.064, 2.76, 21.927], [6.592, 9.754, 21.729], [10.426, 4.509, 22.204], [1.298, 1.008, 23.68], [5.589, 8.091, 19.983], [9.314, 9.758, 21.919], [1.215, 0.969, 15.965], [8.974, 4.205, 18.27], [5.176, 8.012, 22.217], [7.229, 4.778, 13.1], [8.993, 8.007, 23.736], [3.738, 4.509, 23.739], [6.495, 9.876, 17.95], [6.55, 4.511, 23.688], [3.892, 2.089, 17.651], [8.991, 4.509, 23.731], [2.589, 9.758, 23.312], [10.78, 4.597, 20.113], [1.296, 8.009, 23.68], [6.681, 7.018, 14.633], [10.336, 1.054, 20.104], [5.82, 6.194, 19.042], [1.934, 9.004, 17.597], [1.02, 2.573, 19.576], [1.34, 6.253, 21.723], [6.187, 4.573, 15.589], [2.59, 6.256, 23.311], [7.845, 6.259, 23.312], [2.715, 9.956, 14.047], [5.501, 6.653, 17.096], [5.226, 3.166, 12.534], [10.427, 1.01, 22.206], [4.062, 9.761, 21.927], [3.738, 1.009, 23.742], [4.062, 6.26, 21.925], [1.337, 2.757, 21.725], [8.993, 1.007, 23.734], [5.178, 1.01, 22.218], [9.946, 10.422, 17.61], [8.031, 3.718, 14.493], [11.013, 9.842, 19.062], [4.536, 3.591, 16.407], [5.178, 4.511, 22.215], [1.115, 6.947, 15.742], [2.364, 5.603, 19.917], [4.322, 2.346, 14.871], [1.339, 9.754, 21.725], [9.31, 2.758, 21.918], [2.591, 2.758, 23.311], [3.736, 8.009, 23.74], [9.67, 6.275, 19.309], [9.838, 3.721, 17.008], [7.56, 8.274, 14.902], [8.375, 8.594, 12.649], [4.068, 9.773, 18.681], [5.55, 9.775, 19.352], [5.356, 1.004, 20.046], [0.174, 10.003, 12.246], [4.929, 0.65, 11.429], [9.651, 3.494, 13.408], [9.214, 2.306, 16.234], [1.372, 2.244, 12.984], [4.037, 7.596, 15.267], [10.124, 0.905, 16.471], [5.383, 6.251, 15.307], [5.69, 3.89, 18.05], [7.755, 6.304, 19.245], [9.965, 6.79, 15.915], [9.641, 0.112, 14.36], [5.98, 9.898, 16.455], [3.633, 6.709, 18.898], [9.079, 7.873, 14.98], [9.446, 5.016, 15.721]]}, "run_times": ["melt and quench of 2 cells with the learned potential PET-MAD, 64 runs (166 atoms): 1,975 to 5,824 s each on 4 vCPUs (AMD EPYC, Intel Xeon).", "r²SCAN relaxation, 127 runs (166 atoms): 112 to 1,187 s each on 16 vCPUs (AMD EPYC, Intel Xeon).", "HSE06 single point, 4 runs (166 atoms): 580 to 856 s each on 16 vCPUs (AMD EPYC, Intel Xeon)."]}